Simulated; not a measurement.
{"formula": "YRu4B4", "space_group": "P4_2/n", "property": "relaxed structure and formation energy", "method": {"name": "r²SCAN", "program": "dft", "known_error": "On alloys and other crystals with few anions or none in our tests, it missed measured formation enthalpies by 0.05 eV per atom and volumes by 1.5% on average. Its competing phases and elements may have used any of our builds. Put on one zero, their energies agreed within 0.13 meV per atom in nine of ten, but about one magnetic run in fifty ended in another state."}, "notes": ["A learned potential took the relaxation's first steps, and DFT finished it. No distortion of lower symmetry was looked for, except any that an order of spins or orbitals brings, so the crystal may be unstable against one.", "The hull is built from a list of measured and predicted phases of these elements, in the same method. Most of those were relaxed by a learned potential and then loosely by DFT, which in a few left the potential's cell as it was.", "In our tests the cohesive energies of 22 transition metals missed by 0.4 eV per atom on average, and a compound carries its elements' errors in proportion.", "The states at the Fermi level are averaged over about 0.1 eV.", "The formation energy is relative to hcp Y (ferromagnetic in r²SCAN, unlike the real metal; the moments lower that metal by about 40 meV per Y atom), hcp Ru and α-rhombohedral B."], "values": {"formation_energy_eV_per_atom": -0.524, "energy_above_hull_meV_per_atom": 7, "cohesive_energy_eV_per_atom": 6.53, "band_gap_eV": 0.0, "states_at_fermi_level_per_eV_per_atom": 0.78, "unenhanced_sommerfeld_coefficient_mJ_per_K2_per_mol_of_atoms": 1.83, "density_g_per_cm3": 8.06, "volume_Å3_per_atom": 12.27, "magnetic_order": "none", "dimensions_of_bonding": 3, "is_polar": false, "nearest_neighbours_Å": {"B–B": 1.77, "Ru–B": 2.11, "Y–B": 2.94}, "neighbours": {"Y": "12 B (8 at 2.94 and 4 at 3.50 Å) and 8 Ru (4 at 3.11 and 4 at 3.17 Å)", "Ru": "5 B (4 at 2.11 to 2.15 and 1 at 2.64 Å), 6 Ru (1 at 2.68, 4 at 2.76 and 1 at 2.84 Å) and 2 Y at 3.11 and 3.17 Å", "B": "1 B at 1.77 Å, 5 Ru (4 at 2.11 to 2.15 and 1 at 2.64 Å) and 3 Y (2 at 2.94 and 1 at 3.50 Å)"}, "lowest_mixture_of_other_formulas": [{"formula": "YRu2B2", "space_group": "Fddd", "share_of_atoms": 0.556, "formation_energy_eV_per_atom": -0.617, "structure_is_by_analogy": true}, {"formula": "RuB", "space_group": "P-6m2", "share_of_atoms": 0.444, "formation_energy_eV_per_atom": -0.356, "structure_is_by_analogy": true}], "energy_above_that_mixture_meV_per_atom": -23}, "measured": ["Measured on B4Ru4Y (tI72 (B4LuRu4 type), I41/acd): band gap 0 eV (a metal, no gap).", "Measured on YB4Ru4 (I41/acd): band gap 0 eV (a metal, no gap).", "Measured on YB4Ru4 (I41/acd): volume 11.56 Å³/atom (diffraction)."], "structure": {"origin_choice": 2, "cell": {"a": 7.414, "c": 4.02}, "sites": [["Y", "2a", 0.25, 0.25, 0.25], ["Ru", "8g", 0.1064, 0.6402, 0.1381], ["B", "8g", 0.0421, 0.9172, 0.1388]], "relaxed_in": "r²SCAN", "before_relaxation": {"source": "a calculated one from the Alexandria database", "space_group": "P4_2/n", "origin_choice": 2, "cell": {"a": 7.453, "c": 4.051}, "sites": [["Y", "2a", 0.25, 0.25, 0.25], ["Ru", "8g", 0.106, 0.6396, 0.1374], ["B", "8g", 0.0433, 0.9181, 0.1378]]}}, "notes_on_the_results": {"notes": ["The crystal lies 7 meV per atom above another structure of this formula, a measured one (COD 1511513) in space group I4_1/acd. That structure has a formation energy of −0.531 eV per atom and 11.6 Å³ per atom, and is listed with 36 atoms in its primitive cell. On its own mesh of k-points, that structure's gap is zero in r²SCAN.", "No lower state came from starting with parallel or opposed spins."]}, "run_times": {"relaxation_and_ground_state": ["The learned potential PET-MAD, first guess at the structure, which DFT may not use (18 atoms): 18 s on 4 vCPUs (AMD EPYC).", "r²SCAN single point, 3 runs (18 atoms): from 20 s (192 k-points, light settings) to 54 s (48 k-points, spin-polarised) on 4 vCPUs (Intel Xeon), summing to 96 s.", "r²SCAN single point, 10 runs: from 10 s (18 atoms, 400 k-points) to 30 s (18 atoms, 160 k-points, spin-polarised, light settings) on 16 vCPUs (Intel Xeon), summing to 3.0 min.", "r²SCAN relaxation (18 atoms, 180 k-points, 7 steps): 17 s on 16 vCPUs (Intel Xeon).", "r²SCAN single point with band energies (18 atoms, 192 k-points, bands at 163 k-points): 16 s on 16 vCPUs (Intel Xeon).", "Together these used 64 vCPU-minutes."]}}